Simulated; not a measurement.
{"material": "amorphous Hf₀.₆Dy₀.₄O₁.₈ on 4H-SiC", "family": "amorphous insulators on GaN and silicon carbide", "design": {"channel": "4H-SiC", "host": "Hf", "guest": "Dy", "share": 0.4, "nitrogen": 0}, "what": "one periodic stack of partly crystallised Hf₀.₆Dy₀.₄O₁.₈ and 4H-SiC(0001), with two interfaces", "formula": "Dy14Hf21C120H24O75Si120", "method": "Quenched from the melt with the learned potential PET-MAD, and partly relaxed in r²SCAN (our DFT code) with the channel's inner planes held. The barriers use this stack's line-up, HSE06 edges for the channel, and dielectric-dependent PBE0 edges for the vibrating glass. The channel is two mirrored halves, whose backs are capped with hydrogen and face each other across a gap.", "check_against_measurements": {"summary": "Barriers for holes were compared with 18 photoemission values from three groups, mostly of simple oxides on GaN. A change of insulator within one group's values was 0.63 eV off, against 1.03 eV for predicting no change, but among the metal oxides alone it was hardly better than predicting no change. Barriers for electrons failed the same check (1.6 eV off, no better than no change), and oxynitrides, the interface's own dipole and the other properties are unchecked.", "properties": {"barrier for holes": {"bar": "missed, with an error in a change of 0.63 eV, where 0.5 was allowed and predicting no change gives 1.03", "least_change_taken_as_resolved": "0.65 eV"}}, "failed": {"barrier for electrons": "an error in a change of 1.63 eV, against a bar of 0.50 and 1.60 for predicting no change"}}, "known_limit": "Against 12 measured cases on GaN and SiC, ten of this method's conduction edges were within about 0.8 eV, as often high as low. MgO's was about 3 eV too low, and that of an oxide of Al and Ti 1.5 eV too high. So a change in the barrier for electrons between insulators was no better than predicting none. Where our DFT code holds a lanthanide's 4f shell in the core, it uses pslibrary's PAW files with an added f projector. That projector was set by agreement with VASP, so a repeat in VASP isn't wholly independent.", "caveats": ["The learned potential treated Dy as Y. DFT has Dy with its 4f shell in the core, so the edges leave out any 4f levels.", "By our own rule, a cell is partly crystallised if its cations' strongest Bragg peak is over half a perfect crystal's. Glassy ones have 0.15 to 0.4 of it, and some lie between.", "The hybrid's gaps of these glasses can miss those of real films by about 2 eV either way. Silica's is 9.9 eV against a measured 8.9 (Afanas'ev and Stesmans, 2000), and MgO's barriers on GaN are 2.3 eV for holes and 0.1 for electrons, against a measured 1.2 and 2.8 (Supardan and colleagues, 2019)."], "against_photoemission": "This very pair wasn't compared. In the check's HfO₂ on 4H-SiC, the insulator's conduction edge over the channel's valence edge is 0.23 eV above one group's measured value, and the barrier for holes is 0.57 eV above one group's measured value. This design may miss by another amount.", "quench_ps": 13.8, "partly_crystallised": true, "strongest_bragg_peak_of_the_cations": 0.505, "barriers_ev": {"electrons": 0.692, "holes": 2.27}, "r2scan_gap_at_one_k_point_ev": 2.969, "largest_force_left_ev_angstrom": 0.028, "structure_from_learned_potential": {"lattice_angstrom": [[9.228, 5.328, 0.0], [-9.228, 5.328, 0.0], [0.0, 0.0, 44.461]], "sites_fractional": [["Si", 0.0007, 0.5031, 0.615], ["Si", 0.1738, 0.8346, 0.6174], ["Si", 0.005, 0.9978, 0.6139], ["Si", 0.1659, 0.3311, 0.6174], ["Si", 0.3321, 0.6618, 0.6182], ["Si", 0.3364, 0.1717, 0.617], ["Si", 0.5059, 0.5059, 0.6179], ["Si", 0.6653, 0.8369, 0.6163], ["Si", 0.5029, 0.007, 0.6171], ["Si", 0.6717, 0.3353, 0.617], ["Si", 0.8334, 0.6703, 0.6157], ["Si", 0.8383, 0.1673, 0.6154], ["C", 0.1698, 0.6671, 0.6024], ["C", 0.336, 0.0043, 0.6029], ["C", 0.17, 0.169, 0.6019], ["C", 0.3348, 0.4978, 0.6035], ["C", 0.4976, 0.8353, 0.6035], ["C", 0.5054, 0.3377, 0.6034], ["C", 0.6678, 0.6711, 0.6021], ["C", 0.8353, 0.9999, 0.602], ["C", 0.671, 0.1689, 0.6025], ["C", 0.8329, 0.5024, 0.6021], ["C", 0.0044, 0.8308, 0.6018], ["C", 0.0025, 0.3355, 0.6021], ["Si", 0.1676, 0.6669, 0.56], ["Si", 0.3335, 0.0006, 0.5601], ["Si", 0.1678, 0.1676, 0.5596], ["Si", 0.3335, 0.4995, 0.5605], ["Si", 0.499, 0.8335, 0.5604], ["Si", 0.501, 0.3343, 0.5603], ["Si", 0.6664, 0.6673, 0.5597], ["Si", 0.8332, 0.9998, 0.5595], ["Si", 0.6672, 0.167, 0.5598], ["Si", 0.8327, 0.5002, 0.5596], ["Si", 0.001, 0.8324, 0.5596], ["Si", 0.0008, 0.3338, 0.5596], ["C", 0.1667, 0.5, 0.5457], ["C", 0.3333, 0.8333, 0.5457], ["C", 0.1667, 1.0, 0.5457], ["C", 0.3333, 0.3333, 0.5457], ["C", 0.5, 0.6667, 0.5457], ["C", 0.5, 0.1667, 0.5457], ["C", 0.6667, 0.5, 0.5457], ["C", 0.8333, 0.8333, 0.5457], ["C", 0.6667, 1.0, 0.5457], ["C", 0.8333, 0.3333, 0.5457], ["C", 0.0, 0.6667, 0.5457], ["C", 0.0, 0.1667, 0.5457], ["Si", 0.1667, 0.5, 0.5031], ["Si", 0.3333, 0.8333, 0.5031], ["Si", 0.1667, 1.0, 0.5031], ["Si", 0.3333, 0.3333, 0.5031], ["Si", 0.5, 0.6667, 0.5031], ["Si", 0.5, 0.1667, 0.5031], ["Si", 0.6667, 0.5, 0.5031], ["Si", 0.8333, 0.8333, 0.5031], ["Si", 0.6667, 1.0, 0.5031], ["Si", 0.8333, 0.3333, 0.5031], ["Si", 0.0, 0.6667, 0.5031], ["Si", 0.0, 0.1667, 0.5031], ["C", 0.1667, 0.6667, 0.4889], ["C", 0.3333, 0.0, 0.4889], ["C", 0.1667, 0.1667, 0.4889], ["C", 0.3333, 0.5, 0.4889], ["C", 0.5, 0.8333, 0.4889], ["C", 0.5, 0.3333, 0.4889], ["C", 0.6667, 0.6667, 0.4889], ["C", 0.8333, 0.0, 0.4889], ["C", 0.6667, 0.1667, 0.4889], ["C", 0.8333, 0.5, 0.4889], ["C", 0.0, 0.8333, 0.4889], ["C", 0.0, 0.3333, 0.4889], ["Si", 0.1667, 0.6667, 0.4465], ["Si", 0.3333, 0.0, 0.4465], ["Si", 0.1667, 0.1667, 0.4465], ["Si", 0.3333, 0.5, 0.4465], ["Si", 0.5, 0.8333, 0.4465], ["Si", 0.5, 0.3333, 0.4465], ["Si", 0.6667, 0.6667, 0.4465], ["Si", 0.8333, 0.0, 0.4465], ["Si", 0.6667, 0.1667, 0.4465], ["Si", 0.8333, 0.5, 0.4465], ["Si", 0.0, 0.8333, 0.4465], ["Si", 0.0, 0.3333, 0.4465], ["C", 1.0, 0.5, 0.4324], ["C", 0.1667, 0.8333, 0.4324], ["C", 0.0, 0.0, 0.4324], ["C", 0.1667, 0.3333, 0.4324], ["C", 0.3333, 0.6667, 0.4324], ["C", 0.3333, 0.1667, 0.4324], ["C", 0.5, 0.5, 0.4324], ["C", 0.6667, 0.8333, 0.4324], ["C", 0.5, 1.0, 0.4324], ["C", 0.6667, 0.3333, 0.4324], ["C", 0.8333, 0.6667, 0.4324], ["C", 0.8333, 0.1667, 0.4324], ["Si", 1.0, 0.5, 0.3898], ["Si", 0.1667, 0.8333, 0.3898], ["Si", 0.0, 0.0, 0.3898], ["Si", 0.1667, 0.3333, 0.3898], ["Si", 0.3333, 0.6667, 0.3898], ["Si", 0.3333, 0.1667, 0.3898], ["Si", 0.5, 0.5, 0.3898], ["Si", 0.6667, 0.8333, 0.3898], ["Si", 0.5, 1.0, 0.3898], ["Si", 0.6667, 0.3333, 0.3898], ["Si", 0.8333, 0.6667, 0.3898], ["Si", 0.8333, 0.1667, 0.3898], ["C", 0.1667, 0.6667, 0.3757], ["C", 0.3333, 0.0, 0.3757], ["C", 0.1667, 0.1667, 0.3757], ["C", 0.3333, 0.5, 0.3757], ["C", 0.5, 0.8333, 0.3757], ["C", 0.5, 0.3333, 0.3757], ["C", 0.6667, 0.6667, 0.3757], ["C", 0.8333, 0.0, 0.3757], ["C", 0.6667, 0.1667, 0.3757], ["C", 0.8333, 0.5, 0.3757], ["C", 0.0, 0.8333, 0.3757], ["C", 0.0, 0.3333, 0.3757], ["H", 0.1667, 0.6667, 0.3516], ["H", 0.3333, 0.0, 0.3516], ["H", 0.1667, 0.1667, 0.3516], ["H", 0.3333, 0.5, 0.3516], ["H", 0.5, 0.8333, 0.3516], ["H", 0.5, 0.3333, 0.3516], ["H", 0.6667, 0.6667, 0.3516], ["H", 0.8333, 0.0, 0.3516], ["H", 0.6667, 0.1667, 0.3516], ["H", 0.8333, 0.5, 0.3516], ["H", 0.0, 0.8333, 0.3516], ["H", 0.0, 0.3333, 0.3516], ["Si", 0.005, 0.5075, 0.9998], ["Si", 0.1698, 0.8379, 0.0004], ["Si", 0.9963, 0.003, 0.0005], ["Si", 0.1618, 0.3325, 0.0005], ["Si", 0.3309, 0.6669, 0.0005], ["Si", 0.3277, 0.1693, 0.0007], ["Si", 0.4991, 0.5022, 0.9989], ["Si", 0.6603, 0.8358, 0.9989], ["Si", 0.4984, 0.0088, 0.9994], ["Si", 0.6665, 0.3381, 0.9995], ["Si", 0.8318, 0.6737, 0.9996], ["Si", 0.8299, 0.1651, 0.9992], ["C", 0.168, 0.6703, 0.0149], ["C", 0.3332, 0.0058, 0.0145], ["C", 0.1632, 0.1683, 0.0148], ["C", 0.3316, 0.5, 0.0136], ["C", 0.4958, 0.8378, 0.0132], ["C", 0.4988, 0.3356, 0.0134], ["C", 0.6637, 0.6697, 0.0136], ["C", 0.8288, 0.9995, 0.0141], ["C", 0.6663, 0.1711, 0.0136], ["C", 0.834, 0.5052, 0.0128], ["C", 0.0002, 0.8367, 0.0137], ["C", 0.997, 0.3352, 0.0137], ["Si", 0.167, 0.6672, 0.0569], ["Si", 0.3336, 0.001, 0.0568], ["Si", 0.1659, 0.1668, 0.057], ["Si", 0.3332, 0.4999, 0.0565], ["Si", 0.4993, 0.8344, 0.0562], ["Si", 0.5, 0.3337, 0.0564], ["Si", 0.6662, 0.6673, 0.0563], ["Si", 0.8323, 0.9997, 0.0565], ["Si", 0.6666, 0.1674, 0.0564], ["Si", 0.8335, 0.5008, 0.0561], ["Si", 0.9998, 0.8337, 0.0564], ["Si", 0.9993, 0.3335, 0.0564], ["C", 0.1667, 0.5, 0.0707], ["C", 0.3333, 0.8333, 0.0707], ["C", 0.1667, 1.0, 0.0707], ["C", 0.3333, 0.3333, 0.0707], ["C", 0.5, 0.6667, 0.0707], ["C", 0.5, 0.1667, 0.0707], ["C", 0.6667, 0.5, 0.0707], ["C", 0.8333, 0.8333, 0.0707], ["C", 0.6667, 1.0, 0.0707], ["C", 0.8333, 0.3333, 0.0707], ["C", 0.0, 0.6667, 0.0707], ["C", 0.0, 0.1667, 0.0707], ["Si", 0.1667, 0.5, 0.1133], ["Si", 0.3333, 0.8333, 0.1133], ["Si", 0.1667, 1.0, 0.1133], ["Si", 0.3333, 0.3333, 0.1133], ["Si", 0.5, 0.6667, 0.1133], ["Si", 0.5, 0.1667, 0.1133], ["Si", 0.6667, 0.5, 0.1133], ["Si", 0.8333, 0.8333, 0.1133], ["Si", 0.6667, 1.0, 0.1133], ["Si", 0.8333, 0.3333, 0.1133], ["Si", 0.0, 0.6667, 0.1133], ["Si", 0.0, 0.1667, 0.1133], ["C", 0.1667, 0.6667, 0.1274], ["C", 0.3333, 0.0, 0.1274], ["C", 0.1667, 0.1667, 0.1274], ["C", 0.3333, 0.5, 0.1274], ["C", 0.5, 0.8333, 0.1274], ["C", 0.5, 0.3333, 0.1274], ["C", 0.6667, 0.6667, 0.1274], ["C", 0.8333, 0.0, 0.1274], ["C", 0.6667, 0.1667, 0.1274], ["C", 0.8333, 0.5, 0.1274], ["C", 0.0, 0.8333, 0.1274], ["C", 0.0, 0.3333, 0.1274], ["Si", 0.1667, 0.6667, 0.1699], ["Si", 0.3333, 0.0, 0.1699], ["Si", 0.1667, 0.1667, 0.1699], ["Si", 0.3333, 0.5, 0.1699], ["Si", 0.5, 0.8333, 0.1699], ["Si", 0.5, 0.3333, 0.1699], ["Si", 0.6667, 0.6667, 0.1699], ["Si", 0.8333, 0.0, 0.1699], ["Si", 0.6667, 0.1667, 0.1699], ["Si", 0.8333, 0.5, 0.1699], ["Si", 0.0, 0.8333, 0.1699], ["Si", 0.0, 0.3333, 0.1699], ["C", 1.0, 0.5, 0.1839], ["C", 0.1667, 0.8333, 0.1839], ["C", 0.0, 0.0, 0.1839], ["C", 0.1667, 0.3333, 0.1839], ["C", 0.3333, 0.6667, 0.1839], ["C", 0.3333, 0.1667, 0.1839], ["C", 0.5, 0.5, 0.1839], ["C", 0.6667, 0.8333, 0.1839], ["C", 0.5, 1.0, 0.1839], ["C", 0.6667, 0.3333, 0.1839], ["C", 0.8333, 0.6667, 0.1839], ["C", 0.8333, 0.1667, 0.1839], ["Si", 1.0, 0.5, 0.2265], ["Si", 0.1667, 0.8333, 0.2265], ["Si", 0.0, 0.0, 0.2265], ["Si", 0.1667, 0.3333, 0.2265], ["Si", 0.3333, 0.6667, 0.2265], ["Si", 0.3333, 0.1667, 0.2265], ["Si", 0.5, 0.5, 0.2265], ["Si", 0.6667, 0.8333, 0.2265], ["Si", 0.5, 1.0, 0.2265], ["Si", 0.6667, 0.3333, 0.2265], ["Si", 0.8333, 0.6667, 0.2265], ["Si", 0.8333, 0.1667, 0.2265], ["C", 0.1667, 0.6667, 0.2407], ["C", 0.3333, 0.0, 0.2407], ["C", 0.1667, 0.1667, 0.2407], ["C", 0.3333, 0.5, 0.2407], ["C", 0.5, 0.8333, 0.2407], ["C", 0.5, 0.3333, 0.2407], ["C", 0.6667, 0.6667, 0.2407], ["C", 0.8333, 0.0, 0.2407], ["C", 0.6667, 0.1667, 0.2407], ["C", 0.8333, 0.5, 0.2407], ["C", 0.0, 0.8333, 0.2407], ["C", 0.0, 0.3333, 0.2407], ["H", 0.1667, 0.6667, 0.2648], ["H", 0.3333, 0.0, 0.2648], ["H", 0.1667, 0.1667, 0.2648], ["H", 0.3333, 0.5, 0.2648], ["H", 0.5, 0.8333, 0.2648], ["H", 0.5, 0.3333, 0.2648], ["H", 0.6667, 0.6667, 0.2648], ["H", 0.8333, 0.0, 0.2648], ["H", 0.6667, 0.1667, 0.2648], ["H", 0.8333, 0.5, 0.2648], ["H", 0.0, 0.8333, 0.2648], ["H", 0.0, 0.3333, 0.2648], ["O", 0.2778, 0.3524, 0.9128], ["O", 0.9234, 0.0718, 0.7567], ["Hf", 0.8645, 0.3374, 0.6809], ["O", 0.1828, 0.8398, 0.9644], ["Hf", 0.2644, 0.9212, 0.7471], ["O", 0.3088, 0.6509, 0.8337], ["O", 0.6655, 0.3421, 0.9616], ["O", 0.7839, 0.6311, 0.7133], ["O", 0.6953, 0.2692, 0.7124], ["O", 0.076, 0.7967, 0.7281], ["Hf", 0.1119, 0.5597, 0.7466], ["Hf", 0.5059, 0.749, 0.7493], ["O", 0.8473, 0.1217, 0.8394], ["O", 0.5941, 0.4337, 0.7719], ["Hf", 0.9611, 0.2654, 0.8707], ["O", 0.1726, 0.0525, 0.7562], ["O", 0.785, 0.2667, 0.8905], ["Hf", 0.6944, 0.4441, 0.735], ["O", 0.5215, 0.5247, 0.6549], ["Hf", 0.5991, 0.5825, 0.7994], ["O", 0.1562, 0.3239, 0.9632], ["O", 0.453, 0.4874, 0.8338], ["Dy", 0.7445, 0.1072, 0.7409], ["O", 0.414, 0.5854, 0.7825], ["O", 0.9917, 0.51, 0.7076], ["O", 0.3523, 0.1886, 0.654], ["Dy", 0.0243, 0.7378, 0.9304], ["O", 0.5194, 0.9268, 0.8411], ["O", 0.563, 0.3841, 0.8997], ["Dy", 0.771, 0.4451, 0.8695], ["O", 0.3938, 0.0202, 0.7115], ["Dy", 0.3629, 0.3249, 0.8699], ["Hf", 0.3501, 0.8395, 0.8105], ["O", 0.341, 0.0128, 0.7904], ["Dy", 0.3363, 0.4236, 0.6895], ["O", 0.2095, 0.843, 0.8401], ["O", 0.9959, 0.0149, 0.9638], ["O", 0.1676, 0.3495, 0.8526], ["Hf", 0.2319, 0.4912, 0.9309], ["O", 0.1854, 0.8291, 0.6541], ["Hf", 0.6638, 0.5537, 0.9307], ["O", 0.3296, 0.6489, 0.6548], ["Hf", 0.2464, 0.4543, 0.8128], ["O", 0.296, 0.1279, 0.9036], ["O", 0.8546, 0.1725, 0.6528], ["Hf", 0.4935, 0.1919, 0.6836], ["O", 0.9689, 0.4514, 0.8457], ["O", 0.5998, 0.9125, 0.7188], ["O", 0.9189, 0.2204, 0.7079], ["Dy", 0.863, 0.3422, 0.9353], ["O", 0.314, 0.1704, 0.9633], ["O", 0.7909, 0.5597, 0.8193], ["O", 0.1969, 0.4296, 0.7355], ["Hf", 0.1862, 0.0568, 0.8067], ["Dy", 0.9136, 0.8546, 0.7479], ["Dy", 0.1607, 0.642, 0.8691], ["O", 0.075, 0.4468, 0.7888], ["O", 0.0667, 0.4595, 0.905], ["Dy", 0.5499, 0.7579, 0.8669], ["O", 0.5058, 0.5015, 0.9619], ["O", 0.0143, 0.9934, 0.6498], ["O", 0.888, 0.5062, 0.7605], ["Hf", 0.8674, 0.4213, 0.8024], ["O", 0.1541, 0.3146, 0.6546], ["O", 0.6866, 0.7076, 0.9037], ["Hf", 0.1248, 0.22, 0.7498], ["O", 0.8613, 0.906, 0.7006], ["Hf", 0.6892, 0.7124, 0.6827], ["O", 0.6448, 0.8372, 0.9624], ["Hf", 0.9885, 0.1078, 0.6808], ["O", 0.8227, 0.1568, 0.9627], ["O", 0.8263, 0.6755, 0.6531], ["O", 0.034, 0.9373, 0.9113], ["O", 0.8287, 0.6841, 0.9623], ["Dy", 0.0061, 0.6991, 0.6833], ["O", 0.0409, 0.9828, 0.846], ["O", 0.1654, 0.192, 0.7064], ["O", 0.9813, 0.1604, 0.9078], ["Dy", 0.436, 0.8407, 0.9315], ["O", 0.3103, 0.1317, 0.8449], ["Dy", 0.4264, 0.8358, 0.6842], ["O", 0.3277, 0.6547, 0.9631], ["O", 0.2092, 0.7369, 0.7762], ["O", 0.0235, 0.5199, 0.9631], ["O", 0.6813, 0.3247, 0.6549], ["O", 0.5409, 0.9187, 0.7803], ["Hf", 0.1456, 0.147, 0.9316], ["O", 0.6178, 0.9227, 0.9021], ["O", 0.3574, 0.6466, 0.8998], ["O", 0.706, 0.7534, 0.8323], ["Hf", 0.9026, 0.7756, 0.8341], ["O", 0.688, 0.2776, 0.8313], ["O", 0.5068, 0.0272, 0.6543], ["Hf", 0.6761, 0.095, 0.8188], ["O", 0.3083, 0.7308, 0.7274], ["O", 0.5096, 0.6395, 0.7092], ["Dy", 0.803, 0.938, 0.9264], ["O", 0.9717, 0.7089, 0.8706], ["O", 0.4955, 0.0259, 0.9621], ["Dy", 0.4796, 0.1885, 0.9328], ["O", 0.2051, 0.2542, 0.794], ["O", 0.657, 0.838, 0.6534], ["O", 0.9849, 0.5032, 0.6517], ["O", 0.7684, 0.2244, 0.7818], ["O", 0.8338, 0.5283, 0.917], ["O", 0.2376, 0.83, 0.9027], ["Hf", 0.1778, 0.9565, 0.8749], ["O", 0.6845, 0.741, 0.7658], ["O", 0.5012, 0.3537, 0.7082], ["O", 0.0013, 0.8575, 0.7948]]}, "structure_after_r2scan": {"lattice_angstrom": [[9.228, 5.328, 0.0], [-9.228, 5.328, 0.0], [0.0, 0.0, 44.461]], "sites_fractional": [["Si", 0.0008, 0.5003, 0.615], ["Si", 0.1721, 0.8322, 0.6172], ["Si", 0.0047, 0.9955, 0.6135], ["Si", 0.1665, 0.3286, 0.6176], ["Si", 0.3317, 0.6598, 0.6181], ["Si", 0.3369, 0.1687, 0.6171], ["Si", 0.5062, 0.5028, 0.6177], ["Si", 0.6656, 0.8337, 0.6167], ["Si", 0.5024, 0.0026, 0.6169], ["Si", 0.6717, 0.3317, 0.6171], ["Si", 0.8343, 0.6679, 0.6155], ["Si", 0.8386, 0.1643, 0.6153], ["C", 0.1692, 0.6649, 0.6024], ["C", 0.336, 0.0018, 0.6029], ["C", 0.1705, 0.1667, 0.6019], ["C", 0.3351, 0.4959, 0.6036], ["C", 0.4984, 0.8326, 0.6035], ["C", 0.5054, 0.3348, 0.6035], ["C", 0.6682, 0.6687, 0.6022], ["C", 0.8348, 0.9972, 0.602], ["C", 0.6708, 0.1658, 0.6026], ["C", 0.833, 0.4997, 0.6022], ["C", 0.0037, 0.829, 0.6014], ["C", 0.0029, 0.3333, 0.6023], ["Si", 0.1673, 0.6664, 0.56], ["Si", 0.3334, 0.0002, 0.5602], ["Si", 0.1681, 0.1673, 0.5597], ["Si", 0.3334, 0.4989, 0.5605], ["Si", 0.4992, 0.833, 0.5604], ["Si", 0.5011, 0.3338, 0.5604], ["Si", 0.6666, 0.667, 0.5598], ["Si", 0.8329, 0.9991, 0.5595], ["Si", 0.6672, 0.1665, 0.5599], ["Si", 0.8327, 0.4998, 0.5597], ["Si", 0.0008, 0.832, 0.5594], ["Si", 0.001, 0.3335, 0.5598], ["C", 0.1667, 0.5, 0.5457], ["C", 0.3333, 0.8333, 0.5457], ["C", 0.1667, 1.0, 0.5457], ["C", 0.3333, 0.3333, 0.5457], ["C", 0.5, 0.6667, 0.5457], ["C", 0.5, 0.1667, 0.5457], ["C", 0.6667, 0.5, 0.5457], ["C", 0.8333, 0.8333, 0.5457], ["C", 0.6667, 1.0, 0.5457], ["C", 0.8333, 0.3333, 0.5457], ["C", 0.0, 0.6667, 0.5457], ["C", 0.0, 0.1667, 0.5457], ["Si", 0.1667, 0.5, 0.5031], ["Si", 0.3333, 0.8333, 0.5031], ["Si", 0.1667, 1.0, 0.5031], ["Si", 0.3333, 0.3333, 0.5031], ["Si", 0.5, 0.6667, 0.5031], ["Si", 0.5, 0.1667, 0.5031], ["Si", 0.6667, 0.5, 0.5031], ["Si", 0.8333, 0.8333, 0.5031], ["Si", 0.6667, 1.0, 0.5031], ["Si", 0.8333, 0.3333, 0.5031], ["Si", 0.0, 0.6667, 0.5031], ["Si", 0.0, 0.1667, 0.5031], ["C", 0.1667, 0.6667, 0.4889], ["C", 0.3333, 0.0, 0.4889], ["C", 0.1667, 0.1667, 0.4889], ["C", 0.3333, 0.5, 0.4889], ["C", 0.5, 0.8333, 0.4889], ["C", 0.5, 0.3333, 0.4889], ["C", 0.6667, 0.6667, 0.4889], ["C", 0.8333, 0.0, 0.4889], ["C", 0.6667, 0.1667, 0.4889], ["C", 0.8333, 0.5, 0.4889], ["C", 0.0, 0.8333, 0.4889], ["C", 0.0, 0.3333, 0.4889], ["Si", 0.1667, 0.6667, 0.4465], ["Si", 0.3333, 0.0, 0.4465], ["Si", 0.1667, 0.1667, 0.4465], ["Si", 0.3333, 0.5, 0.4465], ["Si", 0.5, 0.8333, 0.4465], ["Si", 0.5, 0.3333, 0.4465], ["Si", 0.6667, 0.6667, 0.4465], ["Si", 0.8333, 0.0, 0.4465], ["Si", 0.6667, 0.1667, 0.4465], ["Si", 0.8333, 0.5, 0.4465], ["Si", 0.0, 0.8333, 0.4465], ["Si", 0.0, 0.3333, 0.4465], ["C", 1.0, 0.5, 0.4324], ["C", 0.1667, 0.8333, 0.4324], ["C", 0.0, 0.0, 0.4324], ["C", 0.1667, 0.3333, 0.4324], ["C", 0.3333, 0.6667, 0.4324], ["C", 0.3333, 0.1667, 0.4324], ["C", 0.5, 0.5, 0.4324], ["C", 0.6667, 0.8333, 0.4324], ["C", 0.5, 1.0, 0.4324], ["C", 0.6667, 0.3333, 0.4324], ["C", 0.8333, 0.6667, 0.4324], ["C", 0.8333, 0.1667, 0.4324], ["Si", 1.0, 0.5, 0.3898], ["Si", 0.1667, 0.8333, 0.3898], ["Si", 0.0, 0.0, 0.3898], ["Si", 0.1667, 0.3333, 0.3898], ["Si", 0.3333, 0.6667, 0.3898], ["Si", 0.3333, 0.1667, 0.3898], ["Si", 0.5, 0.5, 0.3898], ["Si", 0.6667, 0.8333, 0.3898], ["Si", 0.5, 1.0, 0.3898], ["Si", 0.6667, 0.3333, 0.3898], ["Si", 0.8333, 0.6667, 0.3898], ["Si", 0.8333, 0.1667, 0.3898], ["C", 0.1667, 0.6667, 0.3757], ["C", 0.3333, 0.0, 0.3757], ["C", 0.1667, 0.1667, 0.3757], ["C", 0.3333, 0.5, 0.3757], ["C", 0.5, 0.8333, 0.3757], ["C", 0.5, 0.3333, 0.3757], ["C", 0.6667, 0.6667, 0.3757], ["C", 0.8333, 0.0, 0.3757], ["C", 0.6667, 0.1667, 0.3757], ["C", 0.8333, 0.5, 0.3757], ["C", 0.0, 0.8333, 0.3757], ["C", 0.0, 0.3333, 0.3757], ["H", 0.1667, 0.6667, 0.3516], ["H", 0.3333, 0.0, 0.3516], ["H", 0.1667, 0.1667, 0.3516], ["H", 0.3333, 0.5, 0.3516], ["H", 0.5, 0.8333, 0.3516], ["H", 0.5, 0.3333, 0.3516], ["H", 0.6667, 0.6667, 0.3516], ["H", 0.8333, 0.0, 0.3516], ["H", 0.6667, 0.1667, 0.3516], ["H", 0.8333, 0.5, 0.3516], ["H", 0.0, 0.8333, 0.3516], ["H", 0.0, 0.3333, 0.3516], ["Si", 0.0021, 0.5064, 0.0002], ["Si", 0.1685, 0.8364, 0.0007], ["Si", 0.9958, 0.0001, 0.0007], ["Si", 0.1604, 0.3299, 0.0002], ["Si", 0.3287, 0.6632, 0.0004], ["Si", 0.3278, 0.1668, 0.0009], ["Si", 0.498, 0.4998, 0.9986], ["Si", 0.6599, 0.8332, 0.9988], ["Si", 0.497, 0.0041, 0.9997], ["Si", 0.6654, 0.3352, 0.9996], ["Si", 0.8312, 0.6708, 0.9995], ["Si", 0.8284, 0.1621, 0.9995], ["C", 0.1671, 0.6686, 0.0149], ["C", 0.3328, 0.0037, 0.0147], ["C", 0.1626, 0.1662, 0.0147], ["C", 0.3306, 0.4974, 0.0134], ["C", 0.4949, 0.8342, 0.0132], ["C", 0.4979, 0.3339, 0.0133], ["C", 0.663, 0.6674, 0.0132], ["C", 0.8283, 0.9971, 0.0142], ["C", 0.6648, 0.1683, 0.0137], ["C", 0.8317, 0.5028, 0.0133], ["C", 0.9985, 0.8341, 0.0139], ["C", 0.996, 0.3337, 0.0135], ["Si", 0.167, 0.6669, 0.0569], ["Si", 0.3335, 0.0007, 0.0568], ["Si", 0.1659, 0.1665, 0.0569], ["Si", 0.333, 0.4993, 0.0563], ["Si", 0.499, 0.8336, 0.0562], ["Si", 0.4998, 0.3335, 0.0563], ["Si", 0.666, 0.6668, 0.0561], ["Si", 0.8321, 0.9991, 0.0565], ["Si", 0.6663, 0.167, 0.0564], ["Si", 0.8329, 0.5004, 0.0562], ["Si", 0.9994, 0.8332, 0.0565], ["Si", 0.9991, 0.3333, 0.0562], ["C", 0.1667, 0.5, 0.0707], ["C", 0.3333, 0.8333, 0.0707], ["C", 0.1667, 1.0, 0.0707], ["C", 0.3333, 0.3333, 0.0707], ["C", 0.5, 0.6667, 0.0707], ["C", 0.5, 0.1667, 0.0707], ["C", 0.6667, 0.5, 0.0707], ["C", 0.8333, 0.8333, 0.0707], ["C", 0.6667, 1.0, 0.0707], ["C", 0.8333, 0.3333, 0.0707], ["C", 0.0, 0.6667, 0.0707], ["C", 0.0, 0.1667, 0.0707], ["Si", 0.1667, 0.5, 0.1133], ["Si", 0.3333, 0.8333, 0.1133], ["Si", 0.1667, 1.0, 0.1133], ["Si", 0.3333, 0.3333, 0.1133], ["Si", 0.5, 0.6667, 0.1133], ["Si", 0.5, 0.1667, 0.1133], ["Si", 0.6667, 0.5, 0.1133], ["Si", 0.8333, 0.8333, 0.1133], ["Si", 0.6667, 1.0, 0.1133], ["Si", 0.8333, 0.3333, 0.1133], ["Si", 0.0, 0.6667, 0.1133], ["Si", 0.0, 0.1667, 0.1133], ["C", 0.1667, 0.6667, 0.1274], ["C", 0.3333, 0.0, 0.1274], ["C", 0.1667, 0.1667, 0.1274], ["C", 0.3333, 0.5, 0.1274], ["C", 0.5, 0.8333, 0.1274], ["C", 0.5, 0.3333, 0.1274], ["C", 0.6667, 0.6667, 0.1274], ["C", 0.8333, 0.0, 0.1274], ["C", 0.6667, 0.1667, 0.1274], ["C", 0.8333, 0.5, 0.1274], ["C", 0.0, 0.8333, 0.1274], ["C", 0.0, 0.3333, 0.1274], ["Si", 0.1667, 0.6667, 0.1699], ["Si", 0.3333, 0.0, 0.1699], ["Si", 0.1667, 0.1667, 0.1699], ["Si", 0.3333, 0.5, 0.1699], ["Si", 0.5, 0.8333, 0.1699], ["Si", 0.5, 0.3333, 0.1699], ["Si", 0.6667, 0.6667, 0.1699], ["Si", 0.8333, 0.0, 0.1699], ["Si", 0.6667, 0.1667, 0.1699], ["Si", 0.8333, 0.5, 0.1699], ["Si", 0.0, 0.8333, 0.1699], ["Si", 0.0, 0.3333, 0.1699], ["C", 1.0, 0.5, 0.1839], ["C", 0.1667, 0.8333, 0.1839], ["C", 0.0, 0.0, 0.1839], ["C", 0.1667, 0.3333, 0.1839], ["C", 0.3333, 0.6667, 0.1839], ["C", 0.3333, 0.1667, 0.1839], ["C", 0.5, 0.5, 0.1839], ["C", 0.6667, 0.8333, 0.1839], ["C", 0.5, 1.0, 0.1839], ["C", 0.6667, 0.3333, 0.1839], ["C", 0.8333, 0.6667, 0.1839], ["C", 0.8333, 0.1667, 0.1839], ["Si", 1.0, 0.5, 0.2265], ["Si", 0.1667, 0.8333, 0.2265], ["Si", 0.0, 0.0, 0.2265], ["Si", 0.1667, 0.3333, 0.2265], ["Si", 0.3333, 0.6667, 0.2265], ["Si", 0.3333, 0.1667, 0.2265], ["Si", 0.5, 0.5, 0.2265], ["Si", 0.6667, 0.8333, 0.2265], ["Si", 0.5, 1.0, 0.2265], ["Si", 0.6667, 0.3333, 0.2265], ["Si", 0.8333, 0.6667, 0.2265], ["Si", 0.8333, 0.1667, 0.2265], ["C", 0.1667, 0.6667, 0.2407], ["C", 0.3333, 0.0, 0.2407], ["C", 0.1667, 0.1667, 0.2407], ["C", 0.3333, 0.5, 0.2407], ["C", 0.5, 0.8333, 0.2407], ["C", 0.5, 0.3333, 0.2407], ["C", 0.6667, 0.6667, 0.2407], ["C", 0.8333, 0.0, 0.2407], ["C", 0.6667, 0.1667, 0.2407], ["C", 0.8333, 0.5, 0.2407], ["C", 0.0, 0.8333, 0.2407], ["C", 0.0, 0.3333, 0.2407], ["H", 0.1667, 0.6667, 0.2648], ["H", 0.3333, 0.0, 0.2648], ["H", 0.1667, 0.1667, 0.2648], ["H", 0.3333, 0.5, 0.2648], ["H", 0.5, 0.8333, 0.2648], ["H", 0.5, 0.3333, 0.2648], ["H", 0.6667, 0.6667, 0.2648], ["H", 0.8333, 0.0, 0.2648], ["H", 0.6667, 0.1667, 0.2648], ["H", 0.8333, 0.5, 0.2648], ["H", 0.0, 0.8333, 0.2648], ["H", 0.0, 0.3333, 0.2648], ["O", 0.2845, 0.3338, 0.9129], ["O", 0.9319, 0.0586, 0.7558], ["Hf", 0.8665, 0.328, 0.6807], ["O", 0.1803, 0.8427, 0.9649], ["Hf", 0.2718, 0.9024, 0.7469], ["O", 0.3144, 0.6327, 0.8338], ["O", 0.6644, 0.3386, 0.9617], ["O", 0.7863, 0.618, 0.7133], ["O", 0.6976, 0.2556, 0.7125], ["O", 0.0821, 0.7813, 0.7281], ["Hf", 0.1172, 0.5435, 0.7463], ["Hf", 0.5125, 0.7316, 0.7495], ["O", 0.8499, 0.1031, 0.8407], ["O", 0.5975, 0.4143, 0.7721], ["Hf", 0.9657, 0.2492, 0.8713], ["O", 0.1791, 0.0359, 0.7561], ["O", 0.7962, 0.2584, 0.891], ["Hf", 0.6962, 0.4295, 0.7348], ["O", 0.5231, 0.5189, 0.6547], ["Hf", 0.6046, 0.5647, 0.7995], ["O", 0.1539, 0.319, 0.9629], ["O", 0.4567, 0.4656, 0.8332], ["Dy", 0.7523, 0.0955, 0.7409], ["O", 0.4198, 0.5685, 0.7826], ["O", 0.9965, 0.4983, 0.7077], ["O", 0.3548, 0.1846, 0.6543], ["Dy", 0.0303, 0.7197, 0.9313], ["O", 0.5233, 0.9089, 0.8413], ["O", 0.5661, 0.3692, 0.8994], ["Dy", 0.7776, 0.4329, 0.8695], ["O", 0.4031, 0.0066, 0.7117], ["Dy", 0.3668, 0.3055, 0.8697], ["Hf", 0.3549, 0.8199, 0.8106], ["O", 0.3457, 0.9933, 0.7903], ["Dy", 0.341, 0.4081, 0.6891], ["O", 0.2173, 0.8252, 0.8405], ["O", 0.9959, 0.008, 0.9639], ["O", 0.1731, 0.334, 0.8531], ["Hf", 0.2515, 0.4812, 0.9308], ["O", 0.179, 0.826, 0.6536], ["Hf", 0.6663, 0.5374, 0.9311], ["O", 0.3296, 0.648, 0.6546], ["Hf", 0.2532, 0.4368, 0.8131], ["O", 0.2985, 0.1092, 0.9035], ["O", 0.8549, 0.1656, 0.6527], ["Hf", 0.4944, 0.1787, 0.6832], ["O", 0.9759, 0.4365, 0.8463], ["O", 0.6128, 0.8965, 0.7194], ["O", 0.9223, 0.2112, 0.7077], ["Dy", 0.8736, 0.3359, 0.936], ["O", 0.3183, 0.1671, 0.9634], ["O", 0.7975, 0.5433, 0.819], ["O", 0.2025, 0.4139, 0.7356], ["Hf", 0.1928, 0.0387, 0.8067], ["Dy", 0.9205, 0.8404, 0.7475], ["Dy", 0.1689, 0.6254, 0.8697], ["O", 0.0813, 0.4302, 0.789], ["O", 0.0802, 0.4478, 0.9067], ["Dy", 0.5591, 0.7458, 0.8671], ["O", 0.5034, 0.499, 0.9612], ["O", 0.0125, 0.9886, 0.6493], ["O", 0.8897, 0.4861, 0.7607], ["Hf", 0.8747, 0.4036, 0.8026], ["O", 0.1559, 0.3095, 0.6548], ["O", 0.6913, 0.6915, 0.9038], ["Hf", 0.1344, 0.2036, 0.75], ["O", 0.8695, 0.8944, 0.7006], ["Hf", 0.6933, 0.7037, 0.6827], ["O", 0.6442, 0.8327, 0.9621], ["Hf", 0.9927, 0.0994, 0.6813], ["O", 0.8203, 0.1507, 0.9632], ["O", 0.8292, 0.6718, 0.6529], ["O", 0.0362, 0.9196, 0.9117], ["O", 0.8289, 0.6781, 0.9618], ["Dy", 0.0079, 0.6881, 0.6829], ["O", 0.0474, 0.9649, 0.8461], ["O", 0.1709, 0.1778, 0.7062], ["O", 0.9847, 0.1425, 0.9077], ["Dy", 0.4534, 0.8328, 0.9321], ["O", 0.3161, 0.1119, 0.845], ["Dy", 0.4417, 0.8281, 0.6846], ["O", 0.3252, 0.6474, 0.9629], ["O", 0.2125, 0.718, 0.7764], ["O", 0.0141, 0.5236, 0.9636], ["O", 0.6812, 0.3174, 0.6551], ["O", 0.5443, 0.8994, 0.7803], ["Hf", 0.1474, 0.1298, 0.9316], ["O", 0.6312, 0.9121, 0.9015], ["O", 0.3717, 0.6371, 0.8997], ["O", 0.7107, 0.7344, 0.8323], ["Hf", 0.9079, 0.7587, 0.834], ["O", 0.6946, 0.2617, 0.8318], ["O", 0.506, 0.0177, 0.6543], ["Hf", 0.6808, 0.0786, 0.8197], ["O", 0.3164, 0.7196, 0.7278], ["O", 0.511, 0.6258, 0.7089], ["Dy", 0.8103, 0.9172, 0.9266], ["O", 0.9782, 0.6918, 0.8703], ["O", 0.4946, 0.0153, 0.9622], ["Dy", 0.4814, 0.1766, 0.9335], ["O", 0.2108, 0.2362, 0.7944], ["O", 0.6563, 0.831, 0.6541], ["O", 0.9842, 0.497, 0.6518], ["O", 0.7788, 0.2049, 0.783], ["O", 0.8356, 0.5138, 0.9169], ["O", 0.2419, 0.812, 0.9032], ["Hf", 0.1819, 0.9368, 0.8753], ["O", 0.691, 0.7224, 0.7658], ["O", 0.5036, 0.341, 0.7084], ["O", 0.0071, 0.8412, 0.7948]]}, "definitions": "The barrier for holes is the channel's valence edge less the insulator's, and that for electrons is the insulator's conduction edge less the channel's. By our own rule, the glass's valence edge passes over one filled level for every 20 anions, which in oxides usually puts it 0.2 to 0.7 eV under the highest, and with nitrogen can put it further. Its conduction edge passes over up to as many empty levels that are spread over fewer than ten atoms.", "run_times": ["r²SCAN and HSE06 on the channel's crystal in our DFT code (8 atoms): 8 s on 16 vCPUs (Intel Xeon).", "melt, quench and vibrations of the glass with PET-MAD, 6 runs (98 atoms): 1,122 to 1,716 s each on 4 vCPUs (AMD EPYC, Intel Xeon).", "r²SCAN relaxation of the glass in our DFT code, 6 runs (98 atoms): 154 to 980 s each on 16 vCPUs (Intel Xeon).", "levels of the glass in our DFT code, once with HSE06 and twice with dielectric-dependent PBE0, 6 runs (98 atoms): 552 to 816 s each on 16 vCPUs (AMD EPYC, Intel Xeon).", "melt and quench of the insulator on the channel with PET-MAD, 10 runs (278 atoms): 768 to 1,799 s each on 16 vCPUs (AMD EPYC, Intel Xeon).", "r²SCAN relaxation of the stack in our DFT code, 10 runs (374 atoms): 291 to 615 s each on 16 vCPUs (AMD EPYC, Intel Xeon)."]}